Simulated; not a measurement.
{"material": "A free film of polar orthorhombic (Pca2₁) ZrO2 with (110) faces, 16 layers of cations thick, at its crystal's own lattice, bare", "series": ["A free film of polar orthorhombic (Pca2₁) ZrO2 with (110) faces, at its crystal's own lattice, bare. What changes is the thickness.", "A free film of a compound in the phase polar orthorhombic (Pca2₁) with (110) faces, 16 layers of cations thick, at its crystal's own lattice, bare. What changes is the compound.", "A free film of ZrO2 with faces that come from the fluorite cube's {110}, 16 layers of cations thick, at its crystal's own lattice, bare. What changes is the phase and its face."], "method": "Plane-wave PAW DFT in VASP 6.6.1, with static nuclei and a 600 eV cutoff, on a neutral periodic film of Zr32O64 with 14 Å of vacuum and a dipole correction. It was cut from the crystal's r²SCAN+rVV10 structure (indexed on a cell of 5.273, 5.062 and 5.085 Å at 90.0°, 90.0° and 90.0°), with a face of 5.085 × 7.310 Å at 90.0°. Energies are on a 2×1 k-mesh that is shifted off Γ. Levels are on a 2×2 one with Γ, which can miss a band's edge, and so are HSE06's energies, as differences from r²SCAN+rVV10's. One-shot HSE06 is HSE06's energy and levels on r²SCAN+rVV10's orbitals, without self-consistency. There is no vibrational energy, substrate or electrode. The learned potential PET-MAD, with an electrostatic term of ours, relaxed 237 arrangements of a face on 1 cut between the layers of cations, with the inside held, and then 18 whole films. It also relaxed 4 starts made from the forms that like films take at another thickness or strain, in a smaller cell or in a like compound. With steps from PET-MAD, r²SCAN+rVV10 relaxed 1 structure. No larger cell was searched, and no other phase unless this film or a like one fell into it. Every atom was free, with no symmetry. The other functionals' values are single points on that structure and on its crystal's. By our own marks, a film keeps its phase if at most a twentieth of its middle layers' bonds break, as few are new, and as vectors they lie within 0.35 Å of the crystal's on average. A bond that moves by over 1.2 Å counts as broken.", "known_errors": ["r²SCAN+rVV10's bare surface energies, as means over Wulff shapes, against 17 measured on oxides, nearly all by calorimetry on powders: 28% off on average (our mark is 25%), and 7 are too large in size; the changes between them are 79% off (mark 50%), and 37 of 49 go the right way. This missed our marks. The measurements disagree too: monoclinic ZrO2 has 3.45 J/m² by its heat of solution (Radha et al., 2009), and 1.93 by that of adsorbing water (Drazin and Castro, 2015).", "r²SCAN+rVV10's shifts of the outer atoms, against 18 from diffraction on TiO2, Al2O3, MgO and ZnO: 64% off on average (our mark is 40%), and 12 are too large in size; 16 of 18 have the right sign. This missed our marks.", "The crystals' ionisation energies in HSE06, one-shot or self-consistent, against 9 from photoemission on oxides and GaN: 7% off on average (our mark is 10%), and 3 are too large in size; the changes between them are 71% off (mark 50%), and 24 of 27 go the right way. This missed our marks.", "A search with twice the effort, from another seed, found a lower form, by over 0.02 J/m², in 0 of 40 bare films that keep their phase. The largest gain was 0.00 J/m², or 0% of their mean surface energy.", "The records give the forms so found, but a film with no such start may have missed as much.", "In PBEsol, Quantum ESPRESSO's energies for each area differ from VASP's by 1.1% on average, in 82 of our bare films.", "On average over the 319 of our bare ZrO2 films that had both, one-shot HSE06 differs from self-consistent HSE06 by 0.2% in the energy for each area, +0.05 eV (+0.6%) in the ionisation energy and +0.12 eV (+2.4%) in the gap."], "thickness_at_the_crystal's_density_nm": 2.92, "r²SCAN+rVV10_phase": "Of the 112 bonds that its middle has as cut, it has broken 0, and it has made 0 new. As vectors they lie 0.01 Å from the crystal's. The coordination there is 6.8. So it keeps its phase.", "energies": {"about": "The film's energy over that of its crystal, for the area of its two faces, so it's their mean.", "surface_energy_J_per_m2": {"r²SCAN+rVV10": 1.887, "r²SCAN": 1.655, "PBEsol": 1.527, "LDA": 1.72, "one-shot HSE06": 1.533, "spread_as_percent_of_the_main_value": 19}, "the_compound's_usual_phase": "monoclinic (P2₁/c)", "the_film's_energy_over_that_phase's_crystal_meV_per_cation": {"r²SCAN+rVV10": 308.4, "r²SCAN": 290.0, "PBEsol": 273.7, "LDA": 289.5, "one-shot HSE06": 284.7}, "its_own_crystal's_part_of_that_meV_per_cation": {"r²SCAN+rVV10": 34.8, "r²SCAN": 50.0, "PBEsol": 52.3, "LDA": 40.1, "one-shot HSE06": 62.4}}, "r²SCAN+rVV10_stress": {"about": "The film's stress beyond its crystal's, as the mean of its two faces. It's positive where a face would shrink, and x is along the cell's first axis.", "surface_stress_N_per_m": {"xx": -2.33, "yy": 0.76, "xy": -0.02}}, "r²SCAN+rVV10_polarisation": {"cations'_mean_shift_against_the_anions_along_x_y_and_the_normal_A": {"in_the_crystal": [-0.289, 0.0, 0.0], "in_the_film's_middle": [-0.289, 0.0, 0.0]}, "about_that_shift": "The film's is the crystal's, plus the mean change in each middle cation's offset from the centre of the 8 anions that are its nearest in the unstrained crystal.", "that_shift_in_the_middle_along_the_crystal's_as_percent_of_it": 100}, "levels_eV": {"the_top's_vacuum_over_the_bottom's": {"r²SCAN+rVV10": 0.01, "r²SCAN": 0.01, "PBEsol": 0.02, "LDA": 0.02}, "about_the_edges": "Against the vacuum beside each face. The film's own edges are its last filled and first empty levels, wherever in the film they lie. The crystal's edges are those of the bulk, placed by the mean potential at the middle layers' cations, so they leave out surface states and confinement.", "the_film's_own_edges": {"r²SCAN+rVV10": {"top": {"ionisation_energy": 5.82, "electron_affinity": 1.84}, "bottom": {"ionisation_energy": 5.82, "electron_affinity": 1.85}, "gap": 3.97}, "one-shot HSE06": {"top": {"ionisation_energy": 6.56, "electron_affinity": 1.4}, "bottom": {"ionisation_energy": 6.57, "electron_affinity": 1.4}, "gap": 5.16}}, "the_crystal's_edges": {"r²SCAN+rVV10": {"top": {"ionisation_energy": 6.1, "electron_affinity": 1.72}, "bottom": {"ionisation_energy": 6.11, "electron_affinity": 1.72}, "gap": 4.38}, "one-shot HSE06": {"top": {"ionisation_energy": 6.85, "electron_affinity": 1.24}, "bottom": {"ionisation_energy": 6.85, "electron_affinity": 1.24}, "gap": 5.61}}}, "r²SCAN+rVV10_structure": {"about": "Coordinations are Hoppe's effective ones, with their weighted bond lengths. An anion's charge is Bader's, with its hydrogens'. A face's anions are those down to 1.2 Å under its outer layer of cations.", "space_group_within_0.05_A": "P2_1", "its_cut_leaves_two_like_faces": true, "the_crystal": {"coordination": 6.8, "bond_A": 2.148, "bader_charge_e": 2.68, "anions": ["4 O on 3 cations at 2.12 Å, -1.33 e", "4 O on 4 cations at 2.19 Å, -1.35 e"]}, "layers_of_cations_from_the_top": {"coordination": [5.2, 6.6, 6.8, 6.8, 6.8, 6.8, 6.8, 6.8, 6.8, 6.8, 6.8, 6.8, 6.8, 6.8, 6.6, 5.2], "bond_A": [2.075, 2.143, 2.144, 2.148, 2.148, 2.147, 2.148, 2.147, 2.148, 2.148, 2.148, 2.148, 2.148, 2.144, 2.143, 2.075], "bader_charge_e": [2.59, 2.67, 2.68, 2.68, 2.68, 2.68, 2.68, 2.68, 2.68, 2.68, 2.68, 2.68, 2.68, 2.68, 2.67, 2.59]}, "spacings_between_them_A": [1.328, 2.208, 1.526, 2.086, 1.583, 2.058, 1.596, 2.053, 1.596, 2.057, 1.584, 2.086, 1.527, 2.206, 1.329], "their_changes_from_the_crystal's_percent": [-17.0, 7.6, -4.7, 1.7, -1.1, 0.3, -0.3, 0.1, -0.3, 0.3, -1.1, 1.7, -4.6, 7.6, -17.0], "each_face's_anions_and_any_foreign_ones_inside": {"top": ["1 O on 2 cations at 2.01 Å, -1.26 e", "4 O on 3 cations at 2.12 Å, -1.32 e"], "bottom": ["1 O on 2 cations at 2.01 Å, -1.26 e", "4 O on 3 cations at 2.12 Å, -1.32 e"]}, "cell_A": [[5.085, 0.0, 0.0], [0.0, 7.31, 0.0], [0.0, 0.0, 41.7]], "fractional_positions": {"O": "0.5069 0.6066 0.8325; 0.0682 0.2079 0.8316; 0.9892 0.5909 0.8276; 0.5763 0.0857 0.8194; 0.0956 0.8791 0.8001; 0.4951 0.3767 0.7820; 0.5963 0.7699 0.7793; 0.9913 0.3666 0.7790; 0.4963 0.0835 0.7461; 0.1055 0.6885 0.7450; 0.9952 0.0685 0.7426; 0.6065 0.5684 0.7244; 0.1056 0.3615 0.7131; 0.4975 0.8630 0.6945; 0.6063 0.2388 0.6926; 0.9975 0.8443 0.6919; 0.4973 0.5643 0.6581; 0.1090 0.1683 0.6574; 0.9971 0.5467 0.6549; 0.6105 0.0468 0.6364; 0.1091 0.8409 0.6258; 0.4980 0.3415 0.6075; 0.6089 0.7183 0.6052; 0.9978 0.3228 0.6045; 0.4977 0.0442 0.5705; 0.1092 0.6482 0.5698; 0.9978 0.0258 0.5674; 0.6095 0.5259 0.5491; 0.1090 0.3205 0.5383; 0.4981 0.8208 0.5200; 0.6090 0.1981 0.5177; 0.9980 0.8022 0.5170; 0.4980 0.5239 0.4830; 0.1091 0.1281 0.4822; 0.9980 0.5053 0.4799; 0.6092 0.0056 0.4616; 0.1093 0.8003 0.4508; 0.4977 0.3004 0.4325; 0.6091 0.6780 0.4302; 0.9977 0.2822 0.4294; 0.4978 0.0036 0.3954; 0.1088 0.6082 0.3947; 0.9979 0.9849 0.3924; 0.6091 0.4855 0.3741; 0.1102 0.2797 0.3635; 0.4969 0.7798 0.3450; 0.6087 0.1582 0.3426; 0.9970 0.7624 0.3418; 0.4975 0.4825 0.3080; 0.1060 0.0879 0.3073; 0.9974 0.4638 0.3054; 0.6055 0.9655 0.2868; 0.1059 0.7587 0.2755; 0.4950 0.2585 0.2573; 0.6050 0.6388 0.2549; 0.9960 0.2436 0.2538; 0.4911 0.9609 0.2209; 0.0955 0.5569 0.2206; 0.9949 0.9507 0.2179; 0.5951 0.4484 0.1998; 0.0747 0.2417 0.1804; 0.4885 0.7365 0.1723; 0.5670 0.1202 0.1683; 0.0061 0.7206 0.1675", "Zr": "0.7408 0.8235 0.8220; 0.7595 0.3616 0.8211; 0.2455 0.6087 0.7900; 0.2409 0.1314 0.7894; 0.7405 0.3170 0.7386; 0.7493 0.8406 0.7349; 0.2451 0.0926 0.7017; 0.2456 0.6083 0.6986; 0.7455 0.7992 0.6516; 0.7472 0.3161 0.6487; 0.2464 0.5712 0.6137; 0.2465 0.0878 0.6107; 0.7464 0.2789 0.5643; 0.7469 0.7956 0.5614; 0.2468 0.0509 0.5261; 0.2467 0.5673 0.5231; 0.7467 0.7586 0.4769; 0.7466 0.2753 0.4738; 0.2470 0.5309 0.4386; 0.2464 0.0472 0.4356; 0.7464 0.2385 0.3893; 0.7461 0.7552 0.3862; 0.2471 0.0104 0.3512; 0.2454 0.5274 0.3483; 0.7455 0.7186 0.3013; 0.7448 0.2341 0.2982; 0.2492 0.4867 0.2650; 0.2402 0.0101 0.2613; 0.7406 0.1963 0.2106; 0.7451 0.7191 0.2099; 0.2592 0.9660 0.1788; 0.2402 0.5034 0.1779"}}, "run_times": ["a crystal's r²SCAN+rVV10 relaxation in VASP, with steps from PET-MAD, 2 runs (12 atoms): 274 to 1,361 s each on 16 vCPUs (AMD EPYC).", "a search of the faces with the learned potential PET-MAD, 2 runs (96 atoms): 139 to 245 s each on 16 vCPUs (AMD EPYC).", "a film's r²SCAN+rVV10 relaxation in VASP, with steps from PET-MAD (96 atoms): 1,012 s on 32 vCPUs (Intel Xeon).", "relaxations with the learned potential PET-MAD, 2 runs (96 atoms): 42 to 80 s each on 8 vCPUs (AMD EPYC).", "a film's single points in VASP, in r²SCAN+rVV10, r²SCAN, PBEsol and the LDA, with Bader's charges by critic2 (96 atoms): 1,845 s on 32 vCPUs (AMD EPYC).", "a film's one-shot HSE06 single point in VASP, after one in r²SCAN+rVV10 (96 atoms): 2,939 s on 32 vCPUs (AMD EPYC).", "a crystal's single points in VASP, in r²SCAN+rVV10, r²SCAN, PBEsol and the LDA, with Bader's charges by critic2 (12 atoms): 159 s on 8 vCPUs (AMD EPYC).", "a crystal's one-shot HSE06 single point in VASP, after one in r²SCAN+rVV10, 3 runs (12 atoms): 171 to 278 s each on 8 vCPUs (AMD EPYC).", "a crystal's single points in VASP, in r²SCAN+rVV10, r²SCAN, PBEsol and the LDA, with Bader's charges by critic2, 2 runs (12 atoms): 179 to 240 s each on 16 vCPUs (AMD EPYC)."]}